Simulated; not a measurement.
{"material": "amorphous Ge₂₆Se₇₄", "family": "selector and phase-change alloys", "design": {"base": "Se", "second": "Ge", "second_percent": 26, "third": null, "third_percent": 0, "fourth": null, "fourth_percent": 0}, "nominal_atomic_percent": {"Ge": 26.0, "Se": 74.0}, "method": "One cell of this glass, which learned potentials quenched from the melt and DFT then relaxed. One cell's values scatter about the glass's. The melts were cooled under a load, which was chosen to bring six trial glasses near their measured densities. So fast a quench leaves more disorder than a real glass has, and the composition may really crystallise or unmix. VASP then calculated the cells in r²SCAN+rVV10 at one k-point, without spin. A cell counts as relaxed if no force is over 0.15 eV/Å. A learned potential proposes how the ions follow a strain or a field, and directions in which it slides are pinned. That can leave one cell's modulus a fifth too high. The moduli are Voigt's averages, an upper bound. Neighbours are counted within 0.4 Å of the sum of their covalent radii but not across four-membered rings, and their means are over the atoms. The mean bond length averages each kind of bond's median. The formation energy is from the elements' crystals and molecules, whose runs had their own cutoff and k-meshes, with no correction. The electrons' responses are plain r²SCAN's. The spectrum is of independent electrons on a finer mesh, with the empty bands raised by HSE06's shift. Tauc's line is fitted where α is 100,000 to 400,000 per cm. The index is at 1550 nm, from that spectrum alone. The index leaves out the defects' absorption, below the Tauc gap or under 0.25 eV in r²SCAN. A nearly gapless cell's index can be a fifth from the others'.", "check_against_measurements": {"summary": "Against measurements on chalcogenide films and glasses, this method's mean error, and its root-mean-square error in a change, were: density 3% low and 4% (32 cases, and 1 with no value); Young's modulus 14% low and 20% (32 cases); index 7% high and 11% (18 cases); dielectric constant κ 4% high and 24% (8 cases, and 2 with no value); Tauc gap 22% low and 29% (27 cases). Over amorphous materials of all sorts, they were 1% high and 2% for 50 bond lengths, and 1% high and 13% for 53 coordination numbers. Between like materials the Tauc gap did no better than predicting no change. There were too few cases to judge dielectric constant κ. No formation energy or thermal conductivity was compared.", "properties": {"density": {"bar": "met", "least_change_taken_as_resolved": "10%"}, "Young's modulus": {"bar": "missed, with an error in a change of 20%, against a bar of 13% and 44% for predicting no change", "least_change_taken_as_resolved": "22%"}, "refractive index": {"bar": "missed, with an error in a change of 11%, against a bar of 3.5% and 22% for predicting no change", "least_change_taken_as_resolved": "13%"}, "mean bond length": {"bar": "missed, with an error in a change of 2.7% among films, against a bar of 2% and 22% for predicting no change", "least_change_taken_as_resolved": "4%"}, "mean coordination number": {"bar": "missed, with an error in a change of 13% (15% among films), against a bar of 10% and 69% for predicting no change", "least_change_taken_as_resolved": "17%"}}, "failed": {"Tauc gap, between like materials": "an error in a change of 29%, against a bar of 9% and 24% for predicting no change"}}, "atoms_in_the_cell": {"Ge": 26, "Se": 74}, "density_g_per_cm3": 4.226, "youngs_modulus_gpa": 13.438, "mean_coordination": 2.52, "mean_bond_length_angstrom": 2.376, "formation_energy_ev_per_atom": -0.144, "static_dielectric_constant": 9.105, "refractive_index": 2.494, "tauc_gap_ev": 1.71, "bulk_modulus_gpa": 13.034, "shear_modulus_gpa": 5.059, "electronic_dielectric_constant": 6.328, "hse06_gap_between_levels_at_gamma_ev": 0.831, "failures": [], "structure_from_the_learned_potential": {"cubic_cell_side_angstrom": 14.433, "positions_angstrom": {"Ge": [[7.457, 4.835, 14.281], [6.175, 3.131, 6.181], [8.507, 9.74, 14.326], [9.975, 13.304, 0.344], [1.799, 5.228, 12.164], [2.322, 13.707, 8.699], [0.637, 0.49, 3.642], [11.678, 10.21, 12.16], [12.775, 0.949, 0.939], [13.514, 7.359, 13.591], [9.786, 2.301, 14.172], [4.865, 12.074, 10.764], [7.498, 0.482, 5.684], [5.385, 11.699, 0.011], [8.448, 11.402, 6.746], [12.108, 7.175, 10.24], [1.515, 2.022, 10.704], [3.904, 5.79, 5.221], [0.794, 12.253, 5.789], [13.92, 7.806, 2.797], [9.64, 3.007, 6.624], [2.184, 9.04, 4.781], [5.907, 8.465, 6.666], [2.843, 13.855, 0.705], [11.72, 8.3, 4.809], [11.817, 4.877, 8.417]], "Se": [[6.126, 9.439, 14.307], [6.168, 12.871, 1.943], [8.884, 0.734, 1.252], [5.898, 5.637, 1.476], [10.495, 11.545, 5.538], [9.536, 4.361, 0.893], [1.389, 0.102, 12.088], [10.556, 13.751, 8.743], [2.677, 11.321, 11.485], [5.841, 7.038, 4.719], [13.589, 6.824, 4.931], [8.63, 8.322, 3.125], [4.039, 10.402, 4.429], [6.714, 1.425, 7.742], [9.418, 2.551, 8.97], [8.704, 12.202, 8.989], [5.805, 6.045, 11.521], [8.197, 9.003, 6.672], [8.461, 2.36, 12.201], [12.035, 1.982, 13.397], [1.696, 11.477, 9.372], [1.255, 3.754, 4.371], [4.113, 4.032, 6.833], [6.93, 12.654, 5.365], [6.191, 1.808, 4.203], [11.659, 2.892, 9.693], [1.127, 7.491, 12.363], [2.855, 13.276, 6.408], [9.332, 9.755, 12.102], [1.69, 8.569, 2.509], [11.632, 4.199, 6.162], [2.388, 7.217, 6.314], [2.995, 4.818, 3.242], [6.218, 12.898, 12.591], [13.761, 6.132, 8.87], [9.956, 6.791, 4.248], [12.391, 2.608, 2.555], [4.376, 14.222, 9.728], [6.076, 10.627, 9.468], [13.084, 9.666, 13.985], [10.179, 6.47, 9.065], [3.748, 2.88, 10.503], [9.95, 13.365, 12.382], [12.908, 1.206, 4.38], [9.451, 7.846, 0.922], [4.246, 6.425, 0.052], [6.605, 5.777, 9.325], [13.309, 13.413, 6.555], [12.331, 9.56, 2.906], [9.77, 1.02, 5.335], [12.573, 9.469, 10.11], [3.075, 5.12, 10.162], [5.035, 7.348, 8.559], [12.102, 12.566, 12.023], [11.484, 9.763, 6.699], [0.487, 9.967, 6.173], [3.002, 11.506, 0.292], [11.8, 6.258, 12.406], [12.661, 12.783, 8.824], [13.506, 6.115, 1.171], [0.726, 12.577, 3.45], [8.918, 11.49, 1.472], [0.1, 3.628, 11.747], [7.835, 6.479, 12.625], [0.847, 0.976, 1.256], [3.373, 0.663, 13.232], [2.221, 1.667, 4.951], [0.779, 1.13, 8.649], [4.297, 14.346, 2.47], [4.604, 10.443, 6.77], [6.526, 2.815, 13.438], [7.99, 4.63, 6.017], [2.899, 4.465, 14.117], [12.152, 13.151, 1.318]]}}, "structure_relaxed_by_dft": {"cubic_cell_side_angstrom": 14.483, "positions_angstrom": {"Ge": [[7.533, 4.914, 14.258], [6.186, 3.144, 6.149], [8.585, 9.808, 14.408], [9.987, 13.352, 0.408], [1.852, 5.209, 12.21], [2.322, 13.773, 8.745], [0.695, 0.547, 3.619], [11.778, 10.262, 12.273], [12.759, 0.97, 1.049], [13.61, 7.367, 13.676], [9.791, 2.266, 14.218], [4.894, 12.101, 10.793], [7.583, 0.452, 5.781], [5.457, 11.77, 14.479], [8.447, 11.376, 6.824], [12.162, 7.213, 10.325], [1.485, 2.046, 10.721], [3.89, 5.841, 5.167], [0.79, 12.315, 5.812], [13.933, 7.873, 2.822], [9.655, 3.059, 6.607], [2.157, 9.088, 4.808], [5.919, 8.454, 6.688], [2.83, 13.837, 0.661], [11.706, 8.316, 4.834], [11.847, 4.916, 8.459]], "Se": [[6.201, 9.512, 14.374], [6.125, 12.844, 2.034], [8.746, 0.704, 1.182], [5.964, 5.594, 1.463], [10.469, 11.547, 5.579], [9.582, 4.345, 0.857], [1.364, 0.062, 12.033], [10.616, 13.716, 8.832], [2.69, 11.381, 11.527], [5.822, 7.111, 4.668], [13.624, 6.884, 4.956], [8.608, 8.291, 3.07], [4.021, 10.465, 4.495], [6.765, 1.519, 7.793], [9.435, 2.608, 8.951], [8.778, 12.147, 9.063], [5.882, 6.029, 11.459], [8.212, 8.98, 6.738], [8.53, 2.331, 12.204], [12.082, 1.978, 13.522], [1.728, 11.531, 9.403], [1.256, 3.791, 4.342], [4.089, 4.012, 6.725], [6.921, 12.693, 5.497], [6.293, 1.725, 4.235], [11.712, 2.858, 9.618], [1.183, 7.474, 12.452], [2.843, 13.329, 6.445], [9.433, 9.845, 12.186], [1.623, 8.719, 2.516], [11.611, 4.34, 6.162], [2.332, 7.212, 6.277], [2.901, 4.948, 3.172], [6.219, 13.013, 12.644], [13.8, 6.185, 8.91], [9.944, 6.811, 4.257], [12.349, 2.634, 2.647], [4.432, 14.236, 9.703], [6.099, 10.585, 9.593], [13.243, 9.694, 14.049], [10.199, 6.449, 9.227], [3.729, 2.874, 10.526], [10.079, 13.409, 12.494], [13.057, 1.299, 4.458], [9.493, 7.862, 0.89], [4.261, 6.43, 0.13], [6.617, 5.628, 9.25], [13.314, 13.43, 6.555], [12.269, 9.577, 2.918], [9.854, 0.995, 5.418], [12.612, 9.52, 10.191], [3.029, 5.09, 10.15], [5.046, 7.215, 8.494], [12.242, 12.614, 12.239], [11.499, 9.775, 6.725], [0.435, 10.027, 6.158], [3.072, 11.489, 0.289], [11.857, 6.312, 12.504], [12.78, 12.842, 8.853], [13.591, 6.14, 1.213], [0.731, 12.672, 3.468], [9.008, 11.498, 1.561], [0.101, 3.64, 11.837], [7.806, 6.641, 12.658], [0.776, 1.01, 1.22], [3.304, 0.621, 13.233], [2.297, 1.721, 4.909], [0.788, 1.181, 8.643], [4.44, 0.07, 2.201], [4.626, 10.445, 6.814], [6.59, 2.912, 13.376], [7.992, 4.657, 5.95], [3.03, 4.416, 14.116], [12.104, 13.243, 1.516]]}}, "run_times": ["melt and quench on a learned NEP in LAMMPS, and an anneal on PET-MAD-S 1.6, 6 runs (100 atoms): 993 to 1,116 s each on 4 vCPUs (AMD EPYC).", "r²SCAN+rVV10 relaxation in VASP, 6 runs (100 atoms): 371 to 2,393 s each on 16 vCPUs (AMD EPYC, Intel Xeon).", "r²SCAN response to a field in VASP, 4 runs (100 atoms): 1,391 to 3,781 s each on 16 vCPUs (AMD EPYC, Intel Xeon).", "r²SCAN+rVV10 force constants in VASP, 4 runs (100 atoms): 448 to 1,057 s each on 16 vCPUs (AMD EPYC, Intel Xeon).", "r²SCAN+rVV10 elastic constants in VASP, 6 runs (100 atoms): 624 to 1,967 s each on 16 vCPUs (AMD EPYC, Intel Xeon).", "HSE06 levels in VASP, 4 runs (100 atoms): 123 to 212 s each on 16 vCPUs (AMD EPYC, Intel Xeon).", "r²SCAN optical spectrum in VASP, 4 runs (100 atoms): 357 to 948 s each on 16 vCPUs (AMD EPYC, Intel Xeon)."]}